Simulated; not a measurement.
{"formula": "Y2IrTe", "space_group": "R3m", "property": "electric field gradients and quadrupole couplings", "method": {"name": "r²SCAN+rVV10", "program": "dft", "known_error": "These runs use's own PAW data, which differ from the ground state's."}, "notes": ["The gradients are for atoms at rest. Vzz is the tensor's principal value of largest size. A coupling is the size of eQVzz/h, for the isotope's tabulated quadrupole moment Q (Stone, IAEA, INDC(NDS)-0833, 2021). A site's number counts its element's sites in the structure's order.", "Spin–orbit coupling is left out, which can move the gradients at and beside Ir and Te. In our tests it moved some heavy elements' by next to nothing, and Bi's in Bi₂Se₃ by over half."], "caution": "Some of these results are doubtful; see the notes after them.", "structure": {"cell": {"a": 4.13, "c": 21.439}, "sites": [["Y", "3a", 0, 0, 0], ["Y", "3a", 0, 0, 0.1957], ["Ir", "3a", 0, 0, 0.5962], ["Te", "3a", 0, 0, 0.4322]], "relaxed_in": "r²SCAN+rVV10", "starting_structure": "a calculated one from the Alexandria database"}, "values": {"sites": {"Y1": {"Vzz_1e21_V_per_m2": -2.34, "asymmetry": 0.0}, "Y2": {"Vzz_1e21_V_per_m2": -2.4, "asymmetry": 0.0}, "Ir": {"Vzz_1e21_V_per_m2": 4.25, "asymmetry": 0.0, "Vzz_axis": "along c", "isotope": "191Ir", "quadrupole_coupling_size_MHz": 83.9, "highest_NQR_line_MHz": 41.9}, "Te": {"Vzz_1e21_V_per_m2": 16.1, "asymmetry": 0.0}}}, "ground_state": {"method": "r²SCAN+rVV10", "program": "dft", "energy_above_hull_meV_per_atom": 107, "magnetic_order": "none"}, "notes_on_the_results": {"notes": ["By Löwdin's projections in the DFT code, Ir's d orbitals hold 8.31 electrons, and dxy + dx²−y² − (dxz + dyz)/2 − dz² is −0.04, with z along the axis of Vzz. These counts move charge from anions to cations, so they compare only between sites with like neighbours, and to about 0.03 electron. A positive imbalance makes Vzz more positive, but uneven p orbitals, which aren't counted, often outweigh it.", "The gradient at Ir is less sure than the known error says.", "At Y1, Y2 and Te, a coarser mesh of k-points may change the gradient by up to a quarter, or by 0.04 × 10²¹ V/m² where it is small."]}, "run_times": {"this_property": ["r²SCAN+rVV10 single point with electric field gradients (4 atoms, 10,800 k-points): 3.8 min on 4 vCPUs (Intel Xeon).", "r²SCAN+rVV10 single point with electric field gradients on a coarser k-mesh as a check (4 atoms, 4,000 k-points): 98 s on 4 vCPUs (Intel Xeon).", "r²SCAN+rVV10 single point (4 atoms, 2,048 k-points): 28 s on 4 vCPUs (AMD EPYC).", "Together these used 23 vCPU-minutes."]}}